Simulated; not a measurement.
{"formula": "In2Te3", "space_group": "Imm2", "property": "permittivity and refractive index", "units": {}, "notes": ["The starting structure is a calculated one from the Materials Project, with 5 atoms in the primitive cell.", "The real crystal is zinc blende with a third of its In sites empty, at random or in a large superstructure. This is a small ordered model of it, in Imm2.", "A method without structure_from relaxed the crystal itself. Its time sums all of its runs on this crystal, with any search of magnetic orders. A method with structure_from starts from that ground state, whose runs its time leaves out, and so does one with relaxed_again_from, which then relaxes the crystal by its own method. Runs on elements and free atoms, which many crystals share, are mostly left out too. Machines differ, so like runs' times can differ severalfold. K-points are counted before symmetry."], "calculated": {"meta-GGAs": [{"method": "r²SCAN", "program": "dft", "structure_from": "r²SCAN+rVV10", "calculation": "the dielectric response", "qualified_as": {"refractive index": "of the electrons alone, at long wavelengths", "birefringence": "of the electrons alone, at long wavelengths; in size"}, "caution": "Some of these results are doubtful; see the notes after them.", "values": {"electronic permittivity": 9.21, "refractive index": 3.03, "birefringence": 0.0114}, "details": {"electronic permittivity": "a mean over directions, with 9.18 along a, 9.2 along b and 9.25 along c of the calculated Imm2 cell", "refractive index": "a mean over directions, with 3.03 along a, 3.03 along b and 3.04 along c of the calculated Imm2 cell"}, "vCPU_hours": 3.9, "longest_run": "r²SCAN DFPT permittivity and Born charges with their ground state (5 atoms, 192 k-points, 2,688-point k-mesh for the field's response in a reduced basis, 5,376-point k-mesh for the sum of the electric susceptibility): 13 min on 16 vCPUs (AMD EPYC)", "time_is_shared_with": ["r²SCAN+rVV10"], "notes_on_the_results": {"notes": ["In r²SCAN, whose gaps are usually too narrow, the least direct gap is only 0.61 eV, so the index and the figures that follow from it may be too large."]}}, {"method": "r²SCAN", "program": "dft", "structure_from": "r²SCAN", "calculation": "the dielectric response", "qualified_as": {"refractive index": "of the electrons alone, at long wavelengths", "birefringence": "of the electrons alone, at long wavelengths; in size"}, "caution": "Some of these results are doubtful; see the notes after them.", "values": {"static permittivity": 12.4, "electronic permittivity": 8.72, "refractive index": 2.95, "birefringence": 0.0175}, "details": {"static permittivity": "a mean over directions, with 15 along a, 11.1 along b and 11.2 along c of the calculated Imm2 cell", "electronic permittivity": "a mean over directions, with 8.76 along a, 8.74 along b and 8.66 along c of the calculated Imm2 cell", "refractive index": "a mean over directions, with 2.96 along a, 2.96 along b and 2.94 along c of the calculated Imm2 cell"}, "vCPU_hours": 3.6, "longest_run": "r²SCAN DFPT Γ-point phonons, permittivity and Born charges with their ground state (5 atoms, 192 k-points, 2,288-point k-mesh for the field's response in a reduced basis): 13 min on 16 vCPUs (AMD EPYC)", "notes_on_the_results": {"notes": ["In r²SCAN, whose gaps are usually too narrow, the least direct gap is only 0.63 eV, so the index and the figures that follow from it may be too large."]}}, {"method": "r²SCAN", "program": "dft", "structure_from": "r²SCAN+D4", "calculation": "the dielectric response", "qualified_as": {"refractive index": "of the electrons alone, at long wavelengths", "birefringence": "of the electrons alone, at long wavelengths; in size"}, "caution": "Some of these results are doubtful; see the notes after them.", "values": {"electronic permittivity": 8.99, "refractive index": 3.0, "birefringence": 0.00127}, "details": {"electronic permittivity": "a mean over directions, with 8.98 along a, 8.99 along b and 8.99 along c of the calculated Imm2 cell"}, "vCPU_hours": 4.0, "longest_run": "r²SCAN DFPT permittivity and Born charges with their ground state (5 atoms, 192 k-points, 2,288-point k-mesh for the field's response in a reduced basis): 14 min on 16 vCPUs (Intel Xeon)", "time_is_shared_with": ["r²SCAN+D4"], "notes_on_the_results": {"notes": ["In r²SCAN, whose gaps are usually too narrow, the least direct gap is only 0.64 eV, so the index and the figures that follow from it may be too large."]}}, {"method": "r²SCAN+D3", "program": "dft", "structure_from": "r²SCAN+D3", "calculation": "the dielectric response", "qualified_as": {"refractive index": "of the electrons alone, at long wavelengths", "birefringence": "of the electrons alone, at long wavelengths; in size"}, "caution": "Some of these results are doubtful; see the notes after them.", "values": {"static permittivity": 12.7, "electronic permittivity": 9.09, "refractive index": 3.01, "birefringence": 0.00716}, "details": {"static permittivity": "a mean over directions, with 15 along a, 11.4 along b and 11.5 along c of the calculated Imm2 cell", "electronic permittivity": "a mean over directions, with 9.07 along a, 9.09 along b and 9.11 along c of the calculated Imm2 cell", "refractive index": "a mean over directions, with 3.01 along a, 3.01 along b and 3.02 along c of the calculated Imm2 cell"}, "vCPU_hours": 4.4, "longest_run": "r²SCAN+D3 DFPT Γ-point phonons, permittivity and Born charges with their ground state (5 atoms, 192 k-points, 2,288-point k-mesh for the field's response in a reduced basis): 16 min on 16 vCPUs (Intel Xeon)", "notes_on_the_results": {"notes": ["In r²SCAN+D3, whose gaps are usually too narrow, the least direct gap is only 0.65 eV, so the index and the figures that follow from it may be too large."]}}, {"method": "r²SCAN+D4", "program": "dft", "structure_from": "r²SCAN+D4", "calculation": "the dielectric response", "caution": "Some of these results are doubtful; see the notes after them.", "values": {"static permittivity": 12.6}, "details": {"static permittivity": "a mean over directions, with 15 along a, 11.3 along b and 11.4 along c of the calculated Imm2 cell"}, "vCPU_hours": 4.0, "longest_run": "r²SCAN DFPT permittivity and Born charges with their ground state (5 atoms, 192 k-points, 2,288-point k-mesh for the field's response in a reduced basis): 14 min on 16 vCPUs (Intel Xeon)", "time_is_shared_with": ["r²SCAN"], "notes_on_the_results": {"notes": ["In r²SCAN, whose gaps are usually too narrow, the least direct gap is only 0.64 eV, so the index and the figures that follow from it may be too large."]}}, {"method": "r²SCAN+rVV10", "program": "dft", "structure_from": "r²SCAN+rVV10", "calculation": "the dielectric response", "caution": "Some of these results are doubtful; see the notes after them.", "values": {"static permittivity": 12.8}, "details": {"static permittivity": "a mean over directions, with 15.2 along a, 11.5 along b and 11.7 along c of the calculated Imm2 cell"}, "vCPU_hours": 3.9, "longest_run": "r²SCAN DFPT permittivity and Born charges with their ground state (5 atoms, 192 k-points, 2,688-point k-mesh for the field's response in a reduced basis, 5,376-point k-mesh for the sum of the electric susceptibility): 13 min on 16 vCPUs (AMD EPYC)", "time_is_shared_with": ["r²SCAN"], "notes_on_the_results": {"notes": ["In r²SCAN, whose gaps are usually too narrow, the least direct gap is only 0.61 eV, so the index and the figures that follow from it may be too large."]}}], "hybrid functionals": [{"method": "HSE06+D3", "program": "dft", "structure_from": "HSE06+D3", "calculation": "the dielectric response", "qualified_as": {"refractive index": "of the electrons alone, at long wavelengths", "birefringence": "of the electrons alone, at long wavelengths; in size"}, "notes": ["The force constants come from a coarser k-mesh than usual, and are corrected by the change that r²SCAN shows between the two."], "values": {"static permittivity": 12.6, "electronic permittivity": 9.22, "refractive index": 3.04, "birefringence": 0.052}, "details": {"static permittivity": "a mean over directions, with 14.7 along a, 11.4 along b and 11.6 along c of the calculated Imm2 cell", "electronic permittivity": "a mean over directions, with 9.01 along a, 9.3 along b and 9.33 along c of the calculated Imm2 cell", "refractive index": "a mean over directions, with 3 along a, 3.05 along b and 3.05 along c of the calculated Imm2 cell"}, "vCPU_hours": 16, "longest_run": "HSE06 DFPT permittivity and Born charges with their ground state (5 atoms, 48 k-points): 16 min on 16 vCPUs (Intel Xeon)"}, {"method": "HSEsol", "program": "dft", "structure_from": "HSEsol", "calculation": "the dielectric response", "qualified_as": {"refractive index": "of the electrons alone, at long wavelengths", "birefringence": "of the electrons alone, at long wavelengths; in size"}, "notes": ["The force constants come from a coarser k-mesh than usual, and are corrected by the change that r²SCAN shows between the two."], "values": {"static permittivity": 12.3, "electronic permittivity": 8.79, "refractive index": 2.97, "birefringence": 0.0238}, "details": {"static permittivity": "a mean over directions, with 14.7 along a, 11 along b and 11.1 along c of the calculated Imm2 cell", "electronic permittivity": "a mean over directions, with 8.71 along a, 8.85 along b and 8.81 along c of the calculated Imm2 cell", "refractive index": "a mean over directions, with 2.95 along a, 2.98 along b and 2.97 along c of the calculated Imm2 cell"}, "vCPU_hours": 17, "longest_run": "HSEsol DFPT permittivity and Born charges with their ground state (5 atoms, 48 k-points): 19 min on 16 vCPUs (AMD EPYC)"}, {"method": "r²SCAN+rVV10 with independent particles and HSE06's gap", "program": "dft", "structure_from": "r²SCAN+rVV10", "calculation": "an absorption spectrum", "qualified_as": {"electronic permittivity": "a mean over directions", "refractive index": "at long wavelengths; a mean over directions", "birefringence": "at long wavelengths; in size"}, "values": {"electronic permittivity": 9.04, "refractive index": 3.01, "birefringence": 0.125}, "vCPU_hours": 0.65, "longest_run": "r²SCAN+rVV10 single point with independent-particle optics (5 atoms, 200 k-points, 32 empty bands): 4.6 min on 4 vCPUs (AMD EPYC)"}]}, "without_a_value": [{"methods": ["a repeat of the dielectric response, on r²SCAN+rVV10"], "why": "It ran, and gave no value of this that we count."}, {"methods": ["the dielectric response, on HSE06", "the dielectric response, on B3LYP", "the dielectric response, on r²SCANh"], "why": "It ran, and gave no value of this that we count. Its report says: This tool's values are printed only as calculated, and are too unsure to count as results. The response to a field didn't converge with the k-points of our usual mesh, and no finer one was run."}, {"methods": ["the dielectric response, on PBE0", "the dielectric response, on r²SCAN0"], "why": "It ran, and gave no value of this that we count. Its report says: This tool's values are printed only as calculated, and are too unsure to count as results. The response to a field didn't converge with the k-points of our usual mesh, nor with those of a finer one."}, {"methods": ["the dielectric response, on LDA"], "why": "It ran, and gave no value of this that we count. Its report says: This tool's values are printed only as calculated, and are too unsure to count as results. In LDA the gap is only 0.08 eV, which is under the limit that we set for relying on the response to a field."}, {"methods": ["the dielectric response, on PBEsol"], "why": "It ran, and gave no value of this that we count. Its report says: This tool's values are printed only as calculated, and are too unsure to count as results. In PBEsol the least direct gap is only 0.14 eV, which is under the limit that we set for relying on the response to a field."}, {"methods": ["the dielectric response, on RPBE"], "why": "It ran, and gave no value of this that we count. Its report says: This tool's values are printed only as calculated, and are too unsure to count as results. In RPBE the least direct gap is only 0.29 eV, which is under the limit that we set for relying on the response to a field."}, {"methods": ["the dielectric response, on revPBE"], "why": "It ran, and gave no value of this that we count. Its report says: This tool's values are printed only as calculated, and are too unsure to count as results. In revPBE the least direct gap is only 0.26 eV, which is under the limit that we set for relying on the response to a field."}, {"methods": ["the dielectric response, on BLYP"], "why": "Our set-up doesn't run it: A permittivity needs an insulator, and this crystal has no gap, or almost none. That goes by its ground state in BLYP, and not by the real crystal."}, {"methods": ["the dielectric response, on revPBE+D3"], "why": "It ran, and gave no value of this that we count. Its report says: This tool's values are printed only as calculated, and are too unsure to count as results. In revPBE+D3 the least direct gap is only 0.26 eV, which is under the limit that we set for relying on the response to a field."}, {"methods": ["the dielectric response, on PBE"], "why": "It ran, and gave no value of this that we count. Its report says: This tool's values are printed only as calculated, and are too unsure to count as results. In PBE the least direct gap is only 0.17 eV, which is under the limit that we set for relying on the response to a field."}, {"methods": ["the dielectric response, on PBE+D3"], "why": "It ran, and gave no value of this that we count. Its report says: This tool's values are printed only as calculated, and are too unsure to count as results. In PBE+D3 the least direct gap is only 0.18 eV, which is under the limit that we set for relying on the response to a field."}]}